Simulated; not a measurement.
{"formula": "Sr6TaO8", "space_group": "Fm-3m", "property": "magnetic ground state among collinear orders", "method": {"name": "r²SCAN", "program": "dft", "known_error": "On insulators without a U in our tests, it told rightly whether a magnet has a net moment or is an antiferromagnet in 124 of 135, missed measured ordered moments by 0.4 μB on average, and gave an order to 9 of 22 that really have none. Its competing phases and elements may have used any of our builds. Put on one zero, their energies agreed within 0.13 meV per atom in nine of ten, but about one magnetic run in fifty ended in another state."}, "notes": ["The moments are spins alone, and a site's is that within a sphere whose radius is about 0.4 of its atom's shortest bond.", "A label such as O2 counts that element's sites, in the structure's order.", "The values leave out spin–orbit coupling.", "The ground state's two gaps alone don't show whether spin–orbit coupling has inverted the bands."], "caution": "Some of these results are doubtful; see the notes after them.", "structure": {"cell": {"a": 10.187}, "sites": [["Sr", "24d", 0, 0.25, 0.25], ["Ta", "4a", 0, 0, 0], ["O", "8c", 0.25, 0.25, 0.25], ["O", "24e", 0.1972, 0, 0]], "relaxed_in": "r²SCAN", "starting_structure": "a calculated one from the Alexandria database"}, "values": {"magnetic_order": "antiferromagnetic", "kind_of_order_is_decided_in_this_method": true, "net_moment_μB_per_formula_unit": 0.0, "site_moments_μB": {"Sr": [0.01, -0.01, 0.0], "O2": [0.02, -0.02]}, "list_of_orders": [{"order": "the ground state's order (spins opposed in 2/3 of the O2–O2 pairs at 2.84 Å)", "energy_meV_per_magnetic_atom": -4.7}, {"order": "spins opposed in half of the O2–O2 pairs at 2.84 Å", "energy_meV_per_magnetic_atom": -4.2}, {"order": "parallel spins", "energy_meV_per_magnetic_atom": 0}]}, "ground_state": {"method": "r²SCAN", "program": "dft", "energy_above_hull_meV_per_atom": 61}, "notes_on_the_results": {"notes": ["By their coarse meshes of k-points, the list's energies can be several meV off.", "Spins are opposed in 2/3 of the O2–O2 pairs at 2.84 Å and in none at 4.02 Å. Each spin is spread over several atoms or lies between them. The spin density's absolute value adds up to 0.86 μB per formula unit, and the moments within atomic spheres, without their signs, to 0.16. The state that counts as parallel spins has a net moment of 0.91 μB per formula unit.", "This is the lowest state found from six collinear starts. The list's distances and energies, per magnetic atom, are from rougher runs with fewer k-points, on the structure relaxed from parallel spins. With the full k-points, and relaxed only where that promised a gain, this state lies 4.9 meV per magnetic atom below parallel spins. Relaxing this order promised next to no gain, so its structure is the one to which the parallel start relaxed. Most of the moment lies outside the spheres of the atoms that count as magnetic, so these energies aren't couplings between those atoms' spins. The list leaves out the starts that lost their opposed spins, or that were compared only on other k-points. The atoms that count as magnetic here are 3/4 of the O."]}}